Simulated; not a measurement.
{"formula": "Cs(C2HO4)(C2H2O4)·2H2O", "space_group": "P-1", "property": "Bader charges", "method": {"name": "r²SCAN+rVV10, with Bader's analysis of the density", "program": "our DFT code", "known_error": "In our tests on over 100 crystals, our DFT code's and VASP's mean charges of an element differed by 0.01 e in the median, and by about 0.3 e at most, in perchlorates, where our DFT code's match a calculation with all the electrons."}, "notes": ["Sites are numbered by element in the order of the structure's list, and are given only where an element's atoms differ by 0.05 e or more.", "A Bader charge is not an oxidation state: in a salt it's usually smaller, and in an alloy it also counts how the atoms share the space.", "Our own script averages the atoms' charges, and gives any maximum of the density on a bond between two like atoms of a non-metal or metalloid to those atoms.", "The remaining notes are on the crystal's structure and ground state.", "The gap in r²SCAN+rVV10 is typically 20 to 30% too narrow, by our tests."], "caution": "The crystal's structure or ground state is in some doubt; see the notes after the results.", "structure": {"cell": {"a": 5.985, "b": 7.366, "c": 10.593, "alpha": 95.98, "beta": 99.09, "gamma": 92.56}, "sites": [["Cs", "2i", 0.1682, 0.1547, 0.2831], ["H", "2i", 0.0787, 0.3109, 0.9206], ["H", "2i", 0.1483, 0.7943, 0.0673], ["H", "2i", 0.159, 0.6533, 0.2477], ["H", "2i", 0.2469, 0.213, 0.616], ["H", "2i", 0.273, 0.0015, 0.5799], ["H", "2i", 0.3291, 0.575, 0.7696], ["H", "2i", 0.3606, 0.0808, 0.765], ["C", "2i", 0.2577, 0.6825, 0.4342], ["C", "2i", 0.2762, 0.5755, 0.5537], ["C", "2i", 0.4102, 0.994, 0.9391], ["C", "2i", 0.4963, 0.4505, 0.0603], ["O", "2i", 0.0658, 0.7404, 0.1281], ["O", "2i", 0.193, 0.5799, 0.3254], ["O", "2i", 0.228, 0.9094, 0.9324], ["O", "2i", 0.2264, 0.0912, 0.6445], ["O", "2i", 0.2577, 0.4057, 0.5352], ["O", "2i", 0.3019, 0.8475, 0.4451], ["O", "2i", 0.3107, 0.6754, 0.66], ["O", "2i", 0.3295, 0.5026, 0.8512], ["O", "2i", 0.3394, 0.3409, 0.0656], ["O", "2i", 0.4795, 0.0811, 0.851]], "relaxed_in": "r²SCAN+rVV10", "starting_structure": "a measured one from the Crystallography Open Database"}, "values": {"mean_charges_e": {"Cs": 0.92, "H": 0.65, "C": 1.75, "O": -1.25}, "charges_of_unlike_sites_e": {"C1": 1.71, "C2": 1.79, "C3": 1.76, "C4": 1.75}, "mean_basin_volumes_Å3": {"Cs": 33.1, "H": 1.5, "C": 4.7, "O": 16.5}}, "ground_state": {"method": "r²SCAN+rVV10", "program": "our DFT code", "energy_above_hull_meV_per_atom": 53, "magnetic_order": "none"}, "notes_on_the_results": {"notes": ["The remaining notes are on the crystal's structure and ground state.", "Its volume ends 7% smaller than in the measured structure from which it began."]}, "run_times": {"this_property": ["Our DFT code, r²SCAN+rVV10 single point with Bader charges (44 atoms, 90 k-points): 24 s on 16 vCPUs (AMD EPYC)."]}}